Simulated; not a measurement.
{"formula": "Ta3SI7", "space_group": "P3m1", "property": "relaxed structure and formation energy", "method": {"name": "r²SCAN+rVV10", "program": "our DFT code", "known_error": "On layered crystals in our tests, it missed measured formation enthalpies by 0.08 eV per atom and volumes by 1.9% on average. Its competing phases and elements may have used any of our builds. Put on one zero, their energies agreed within 0.13 meV per atom in nine of ten, but about one magnetic run in fifty ended in another state."}, "notes": ["A learned potential took the relaxation's first steps, and DFT finished it. No distortion of lower symmetry was looked for, except any that an order of spins or orbitals brings, so the crystal may be unstable against one.", "The values with spin–orbit coupling rest on a further run, with no atom moved. All the others leave it out. In our tests on six compounds, our DFT code and VASP differed by 0.01 eV per atom on average in the coupling's effect on the formation energy.", "The hull is built from a list of measured and predicted phases of these elements, in the same method. Most of those were relaxed by a learned potential and then loosely by DFT, which in a few left the potential's cell as it was.", "In our tests the cohesive energies of 22 transition metals missed by 0.4 eV per atom on average, and a compound carries its elements' errors in proportion.", "A label such as I1 counts that element's sites, in the structure's order.", "The formation energy is relative to bcc Ta, orthorhombic S₈ and solid I₂."], "caution": "Some of these results are doubtful; see the notes after them.", "structure": {"cell": {"a": 7.567, "c": 6.769}, "sites": [["Ta", "3d", 0.1283, 0.8717, 0], ["S", "1a", 0, 0, 0.2545], ["I", "1b", "1/3", "2/3", 0.7878], ["I", "3d", 0.5022, 0.4978, 0.2289], ["I", "3d", 0.8312, 0.1688, 0.7255]], "relaxed_in": "r²SCAN+rVV10", "before_relaxation": {"source": "a calculated one, made by putting other elements into a structure from the Materials Project or the Crystallography Open Database and relaxing it with the learned potential PET-OMat", "space_group": "P3m1", "cell": {"a": 7.62, "c": 7.426}, "sites": [["Ta", "3d", 0.1287, 0.8713, 0], ["S", "1a", 0, 0, 0.232], ["I", "1b", "1/3", "2/3", 0.8086], ["I", "3d", 0.5025, 0.4975, 0.2089], ["I", "3d", 0.8332, 0.1668, 0.7449]]}}, "values": {"formation_energy_eV_per_atom": -0.657, "energy_above_hull_meV_per_atom": 0, "cohesive_energy_eV_per_atom": 4.14, "band_gap_eV": 0.73, "gap_is_direct": true, "least_direct_gap_eV": 0.73, "density_g_per_cm3": 7.24, "volume_Å3_per_atom": 30.52, "magnetic_order": "none", "formation_energy_with_spin_orbit_eV_per_atom": -0.641, "band_gap_with_spin_orbit_eV": 0.7, "least_direct_gap_with_spin_orbit_eV": 0.7, "dimensions_of_bonding": 2, "is_polar": true, "nearest_neighbours_Å": {"Ta–S": 2.41, "Ta–I": 2.73}, "neighbours": {"Ta": "1 S at 2.41 Å, 5 I (2 at 2.73, 2 at 2.93 and 1 at 3.05 Å) and 2 Ta at 2.91 Å [TaSI₅ octahedron, uneven bonds, angles 77 to 110°]", "S": "3 Ta at 2.41 Å", "I1": "3 Ta at 3.05 Å", "I2": "2 Ta at 2.93 Å (105° apart)", "I3": "2 Ta at 2.73 Å (64° apart)"}, "lowest_mixture_of_other_formulas": [{"formula": "Ta3I7", "space_group": "Cmce", "share_of_atoms": 0.554, "formation_energy_eV_per_atom": -0.549, "structure_is_from": "the Materials Project"}, {"formula": "TaI5", "space_group": "Pnma", "share_of_atoms": 0.298, "formation_energy_eV_per_atom": -0.528, "structure_is_from": "the Materials Project"}, {"formula": "Ta5S8", "space_group": "P6_3/mmc", "share_of_atoms": 0.148, "formation_energy_eV_per_atom": -1.259, "structure_is_by_analogy": true}], "energy_above_that_mixture_meV_per_atom": -9}, "notes_on_the_results": {"notes": ["Through its 1 S and 5 I, Ta shares edges with 4 Ta.", "The strongest bonds, judged by their lengths, form layers, and the shortest contact between those is S–I at 3.88 Å.", "Another structure of this formula, one built by analogy in space group P6_3mc, lies 1 meV per atom below the crystal, which counts as a tie, and has nearly the same volume.", "No lower state came from starting with parallel or opposed spins.", "The band gap is direct, at Γ.", "At its size, the gap in r²SCAN+rVV10 is typically 20 to 40% too narrow, by our tests, and can be under half the real one."]}, "run_times": {"relaxation_and_ground_state": ["Our DFT code, r²SCAN+rVV10 single point, 5 runs (11 atoms): from 8 s (48 k-points, light settings) to 31 s (48 k-points, spin-polarised, light settings) on 4 vCPUs, summing to 76 s.", "Our DFT code, r²SCAN+rVV10 relaxation, 2 runs (11 atoms): 43 s (4×4×4 k-mesh, 8 steps) and 75 s (150 k-points, 2 steps) on 4 vCPUs.", "Our DFT code, r²SCAN+rVV10 single point with band energies (11 atoms, 80 k-points, bands at 51 k-points): 8 s on 16 vCPUs (AMD EPYC).", "Our DFT code, r²SCAN+rVV10 single point with band energies (11 atoms, 80 k-points, bands at 22 k-points): 24 s on 4 vCPUs (Intel Xeon).", "Our DFT code, r²SCAN+rVV10+SOC single point with band energies (11 atoms, 48 k-points, bands at 8 k-points): 28 s on 16 vCPUs (Intel Xeon).", "Together these used 24 vCPU-minutes."]}}